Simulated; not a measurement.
{"formula": "Mn3Fe3Te2O16", "space_group": "P1", "property": "refractive index and optical absorption", "method": {"name": "r²SCAN+U by independent particles, moved to HSE06's gap, without excitons, local fields, phonons or spin–orbit coupling", "program": "dft", "known_error": "We have no test on magnets, and in our tests on 54 other crystals with direct gaps over 1.2 eV, it missed the refractive index measured below the gap by 3% on average."}, "notes": ["The onsets share the error of HSE06's gap. In our tests on 44 magnetic insulators of 3d metals, HSE06 missed the measured gap, mostly an edge of absorption, by 0.7 eV on average, and was usually too wide.", "Coordinates of k are in the reciprocal axes of the conventional cell.", "The remaining notes are on the crystal's structure and ground state.", "In our tests on oxides, the gap in r²SCAN with a U missed measured ones by 0.5 eV on average, and was about as often too wide as too narrow.", "r²SCAN+U can choose the wrong magnetic order, or give one to a crystal that really has none."], "caution": "Some of these results are doubtful; see the notes after them.", "values": {"refractive_index_at_long_wavelengths": 2.2, "electronic_permittivity": 4.85, "refractive_index_at_589_nm": 2.33, "refractive_index_at_589_nm_by_polarisation": {"at 6° from c": 2.23, "along a": 2.37, "nearly perpendicular to the ac plane": 2.4}, "birefringence_at_long_wavelengths": 0.124, "birefringence_at_589_nm": 0.17, "abbe_number": null, "onset_of_direct_absorption_at_1_per_μm_eV": 2.55, "onset_above_band_gap_eV": 0.35, "onset_of_direct_absorption_at_10_per_μm_eV": 3.69, "direct_absorption_at_589_nm_per_μm": 0, "efficiency_of_an_ideal_solar_cell_0.5_μm_thick_by_direct_absorption_percent": 12.2}, "structure": {"cell": {"a": 5.883, "b": 5.925, "c": 9.127, "alpha": 91.4, "beta": 90.98, "gamma": 119.55}, "sites": [["Mn", "1a", 0, 0, 0], ["Mn", "1a", 0.009, 0.5078, 0.0051], ["Mn", "1a", 0.181, 0.3374, 0.5047], ["Fe", "1a", 0.4994, 0.0099, 0.0052], ["Fe", "1a", 0.6752, 0.8297, 0.5043], ["Fe", "1a", 0.6768, 0.336, 0.5007], ["Te", "1a", 0.1676, 0.8228, 0.2813], ["Te", "1a", 0.5, 0.5044, 0.7813], ["O", "1a", 0.012, 0.9859, 0.3937], ["O", "1a", 0.0197, 0.5118, 0.3947], ["O", "1a", 0.146, 0.8166, 0.9055], ["O", "1a", 0.1871, 0.3581, 0.8909], ["O", "1a", 0.2996, 0.1078, 0.1458], ["O", "1a", 0.3061, 0.674, 0.135], ["O", "1a", 0.342, 0.6325, 0.6351], ["O", "1a", 0.3437, 0.2099, 0.6372], ["O", "1a", 0.488, 0.9835, 0.3912], ["O", "1a", 0.4839, 0.4839, 0.4012], ["O", "1a", 0.6555, 0.8249, 0.8915], ["O", "1a", 0.6583, 0.3444, 0.8946], ["O", "1a", 0.7862, 0.6409, 0.648], ["O", "1a", 0.8536, 0.1834, 0.0921], ["O", "1a", 0.8596, 0.1781, 0.5935], ["O", "1a", 0.8709, 0.6516, 0.1423]], "relaxed_in": "r²SCAN+U (U = 1.7 eV on Mn and 2.5 eV on Fe)", "starting_structure": "a calculated one from the Alexandria database"}, "ground_state": {"method": "r²SCAN+U", "program": "dft", "energy_above_hull_meV_per_atom": 106, "magnetic_order": "ferrimagnetic", "kind_of_order_is_decided_in_this_method": false}, "notes_on_the_results": {"notes": ["Every transition is moved up by 1.18 eV, which makes the least direct gap 2.22 eV, as in HSE06. The band gap in HSE06 is 2.19 eV, and without phonons nothing is absorbed between the two.", "The transition across r²SCAN+U's least direct gap, at the zone-boundary point k = (0.5, −0.5, 0), is weak: its Kane energy 2|p|²/m is 0.04 eV, as a mean over polarisations. No transition at that point up to 3.0 eV higher has a mean Kane energy of 1 eV.", "Direct absorption that is under 1 per μm, but can still matter in a thick piece, begins at the least direct gap of 2.22 eV.", "Some polarisation reaches 1 per μm at 2.22 eV, and at 2.91 eV all of them do, a spread of 0.69 eV. The first polarisation lies at 23° from b and the last at 36° from c, 81° apart. In between, the strongest absorption falls back to 1.5 per μm, at 2.86 eV.", "Up to 9 eV, the mean ε₂, smoothed by 0.1 eV, has a peak of 5.4 at 5.5 eV.", "The mean index rises by 0.0960 from 656 to 486 nm, for an Abbe number of 13.9, which doesn't count, since the crystal absorbs at or near those wavelengths.", "Sunlight (AM1.5G) offers 10.7 mA/cm² above the band gap of 2.19 eV, of which a film 500 nm thick on a mirror, with no reflection at its front, absorbs 7.0. With only the radiative loss of a perfect absorber with that gap, a film's efficiency would be 12.2%. That is as uncertain as the absorption near the edge.", "The shift exceeds the gap that it corrects, so the strength of the absorption near the edge is uncertain. Where that absorption is strong, the index is uncertain too, even at long wavelengths. In a magnet one shift for all transitions is crude, and those within an ion's own shell, which colour many such crystals, are missing. If p, d or f levels of Te form a band edge, spin–orbit coupling mixes them, which can brighten a weak or forbidden transition, though not one that parity forbids, and can shrink the spread between polarisations.", "The remaining notes are on the crystal's structure and ground state.", "The magnetic order is undecided, since the lowest states are too close to rank with confidence.", "The gap depends on the order: in r²SCAN+U and on the same k-points, another state, with opposed spins and no net moment, has a gap that is 0.09 eV narrower."]}, "run_times": {"this_property": ["HSE06 single point with band energies, 2 runs (24 atoms, 32 k-points, spin-polarised): 84 s (bands at 1 k-point) and 1.9 min (bands at 4 k-points) on 16 vCPUs (AMD EPYC).", "r²SCAN+U single point with independent-particle optics (24 atoms, 168 k-points, 209 bands, k·p interpolation between the k-points, spin-polarised): 3.2 min on 16 vCPUs (AMD EPYC).", "r²SCAN+U single point with independent-particle optics (24 atoms, 168 k-points, 1 k-point for the optics, 60 empty bands, spin-polarised): 3.7 min on 16 vCPUs (AMD EPYC).", "Together these used 2.7 vCPU-hours."]}}